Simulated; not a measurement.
{"fragment": "CHCCHCCH", "formula": "C5H3", "face": "RuAl(100)", "about": "Part of a network of reactions for the thermal atomic layer deposition of RuAl on itself. The slab was cut from the crystal at rev-vdW-DF2's lattice (a = 2.993 Å), and is 8.8 Å thick, with its lowest 57% of atoms held and Al outermost. In rev-vdW-DF2 it had the lowest surface energy of 8 endings of 5 low-index faces that aren't polar, each in its smallest cell, at chemical potentials midway between those of the film's equilibria with its two neighbouring solids. In rev-vdW-DF2's tests of this slab with Cl, CO and an adatom, a finer k-mesh than the energies' moved an energy of adsorption by up to 0.02 eV (0.9%), a wider cell (where the site was the same) by 0.02 eV (0.9%), and more held layers by 0.02 eV (1.2%), where the percentages are of those energies' mean size.", "method": "Plane-wave PAW DFT. rev-vdW-DF2 made the structures and vibrations, from starts that learned potentials proposed, and r²SCAN+rVV10, optB88-vdW and RPBE are single points on those structures. optB88-vdW is close kin to rev-vdW-DF2, so their agreement shows little, and RPBE has no dispersion, so it binds large fragments too weakly. A star marks what is adsorbed. Each fragment is alone in its cell on a clean face, where a film that grows is crowded and rough. Energies are electronic, with no zero-point energy unless they say so. The slab is Al48Ru36, with its lowest 48 atoms held, in a cell of 1.07 nm² by 25 Å, with a dipole correction. Its k-mesh is 2×2 shifted for structures and 3×3 for energies, which are extrapolated from a Gaussian smearing of 0.2 eV. Each energy had a search for lower electronic states. rev-vdW-DF2's also tested for a magnet, and the other methods have spin only where it found one. Free molecules and solids were relaxed in rev-vdW-DF2 too, in cells and meshes of their own, and each method has one cutoff for them and the slab. Atoms count as bonded within 1.22 times the sum of their covalent radii plus 0.1 Å, and hollows of different stacking aren't told apart. Wavenumbers are with the slab held still, so by the reduced mass the stretch of a bond to one of its atoms is too low, by up to about half where that atom is much the lighter.", "search": "The learned potential PET-MAD relaxed 112 starts, which were made by docking it at random sites. It then tried 96 changes to the lowest. Another learned potential relaxed 144 more starts. DFT relaxed 2 of the proposed structures.", "known_errors": ["Against 9 binding energies of H, O and small molecules on Ru, Rh and Ir, derived from measurements, the mean absolute error was 0.33 eV (29% of the mean size) in rev-vdW-DF2, 0.49 (43%) in r²SCAN+rVV10, 0.33 (29%) in optB88-vdW and 0.29 (25%) in RPBE. In rev-vdW-DF2, all of them were too strong. RPBE's error is mostly that of NH₃ and two alkanes, which it binds too weakly or not at all. In rev-vdW-DF2, 7 differences between them of over 0.2 eV (0.61 on average) were 25% off, and 100% had the right sign. So rev-vdW-DF2 missed our pass mark (0.2 eV and 25%, with differences under 50% off and 85% right in sign). Trends between faces are barely tested. No measured case had a halogen, a precursor or a large ligand, or was on Mo or a compound.", "A random 75 early fragments were searched again, about three times as hard and from another seed. In rev-vdW-DF2 that found a state over 0.1 eV lower (3% of a mean formation energy) in 6 of them, by at most 0.8 eV. The larger ones among them had had about 50 to 65 starts on PET-MAD, where later ones have 112."], "first_starts_that_became_something_else_on_PET-MAD": {"cyclo[C(CH)CHCCH]*": 4, "CHCCCCH* + H*": 1, "CHCCHCC* + H*": 1, "[CH][C]12[CH][C]1[CH]2*": 1}, "formation_energy_eV": {"reaction": "5 CH4(g) → CHCCHCCH* + 8.5 H2(g)", "rev-vdW-DF2": 6.62, "r²SCAN+rVV10": 7.48, "optB88-vdW": 6.63, "RPBE": 8.11, "range": "1.49 eV, 21% of their mean size (0.86 eV without RPBE)", "signs": "agree"}, "in_rev-vdW-DF2": {"bonded": "C to 2 Al (×3); C to 4 Al and 1 Ru (×2)", "bonds_to_the_slab_Å": {"C1–Al(s)": [2.08, 2.08], "C3–Ru(s)": [2.17], "C3–Al(s)": [2.27, 2.27, 2.42, 2.42], "C4–Al(s)": [2.31, 2.31], "C6–Ru(s)": [2.17], "C6–Al(s)": [2.27, 2.27, 2.42, 2.42], "C7–Al(s)": [2.08, 2.08]}, "own_bonds_Å": {"C1–H2": 1.1, "C1–C3": 1.43, "C3–C4": 1.46, "C4–H5": 1.1, "C4–C6": 1.46, "C6–C7": 1.43, "C7–H8": 1.1}, "bader_charge_e": -3.79, "bader_charges_e": {"C1": -1.02, "H2": -0.01, "C3": -0.68, "C4": -0.41, "H5": 0.04, "C6": -0.68, "C7": -1.02, "H8": -0.01}, "work_function_eV": {"clean": 3.36, "with_it": 3.65}, "d_band_centre_of_the_bonded_atoms_when_clean_eV": -1.24, "largest_move_of_a_slab_atom_Å": 0.2, "wavenumbers_cm-1": "186 243 288 294 317 404 485 505 535 538 555 790 808 853 986 1021 1067 1127 1167 1243 1285 2929 2930 2984", "poses_and_their_eV_above_it_on_the_structures_mesh": [["C to 2 Al (×3); C to 4 Al and 1 Ru (×2)", 0.0], ["C to 2 Al and 1 Ru; C to 2 Al; C to 1 Al (×2)", 0.52]], "structure_Å": "C1 0.00 0.00 1.60; H2 0.01 -0.01 2.70; C3 -1.05 0.70 0.94; C4 -2.12 1.41 1.64; H5 -2.12 1.41 2.74; C6 -3.18 2.12 0.94; C7 -4.23 2.82 1.60; H8 -4.24 2.83 2.70; Al(s) -0.34 -1.47 0.16; Al(s) 1.23 0.88 0.16; Ru(s) -0.91 0.61 -1.22; Al(s) -1.21 2.78 0.02; Al(s) -3.03 0.05 0.02; Ru(s) -3.32 2.22 -1.22; Al(s) -3.89 4.29 0.16; Al(s) -5.46 1.94 0.16"}, "run_times": ["a search for a fragment's poses with the learned potential PET-MAD (92 atoms): 678 s on 16 vCPUs (AMD EPYC).", "relaxations with a learned potential, and not DFT (92 atoms): 20 s on one shared H100.", "rev-vdW-DF2 relaxation of a slab, 3 runs (84 to 92 atoms): 28 to 131 s each on 16 vCPUs (AMD EPYC).", "rev-vdW-DF2 single point on a slab, with a search for lower electronic states, 3 runs (84 to 92 atoms): 19 to 380 s each on 16 vCPUs (AMD EPYC).", "r²SCAN+rVV10 single point on a slab, with a search for lower electronic states, 2 runs (84 to 92 atoms): 89 to 161 s each on 16 vCPUs (AMD EPYC).", "optB88-vdW single point on a slab, with a search for lower electronic states, 2 runs (84 to 92 atoms): 42 to 57 s each on 16 vCPUs (AMD EPYC).", "RPBE single point on a slab, with a search for lower electronic states, 2 runs (84 to 92 atoms): 21 to 27 s each on 16 vCPUs (AMD EPYC).", "rev-vdW-DF2 force constants of an adsorbate by finite differences in the DFT code, 2 runs (92 atoms): 349 to 449 s each on 16 vCPUs (AMD EPYC)."]}